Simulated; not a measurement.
{"formula": "TaO2(OH)", "space_group": "P1", "property": "electric field gradients and quadrupole couplings", "method": {"name": "r²SCAN", "program": "dft", "known_error": "In our tests on 74 crystals, 83 quadrupole couplings of various elements lay typically 10% from the measured ones, and within 25% four times in five, though small ones can be far off."}, "notes": ["The gradients are for atoms at rest. Vzz is the tensor's principal value of largest size. A coupling is the size of eQVzz/h, for the isotope's tabulated quadrupole moment Q (Stone, IAEA, INDC(NDS)-0833, 2021). A site's number counts its element's sites in the structure's order.", "Spin–orbit coupling is left out, which can move the gradients at and beside Ta. In our tests it moved some heavy elements' by next to nothing, and Bi's in Bi₂Se₃ by over half.", "Our tests had no ²H. Where water or a CH₃, NH₃ or NH₄ group turns, a measured coupling is an average, and can be far smaller.", "The remaining notes are on the crystal's structure and ground state.", "In a wide-gap oxide of Ti, V, Nb, Ta, Mo or W, the gap in r²SCAN is typically 0 to 15% below the measured edge of absorption, by our tests."], "caution": "Some of these results are doubtful; see the notes after them.", "values": {"sites": {"Ta1": {"Vzz_1e21_V_per_m2": 26.5, "asymmetry": 0.23, "isotope": "181Ta", "quadrupole_coupling_size_MHz": 2031, "highest_NQR_line_MHz": 433}, "Ta2": {"Vzz_1e21_V_per_m2": -25.3, "asymmetry": 0.19, "isotope": "181Ta", "quadrupole_coupling_size_MHz": 1939, "highest_NQR_line_MHz": 414}, "Ta3": {"Vzz_1e21_V_per_m2": 15.7, "asymmetry": 0.84, "isotope": "181Ta", "quadrupole_coupling_size_MHz": 1203, "highest_NQR_line_MHz": 238}, "Ta4": {"Vzz_1e21_V_per_m2": 10.5, "asymmetry": 0.26, "isotope": "181Ta", "quadrupole_coupling_size_MHz": 805, "highest_NQR_line_MHz": 171}, "O1": {"Vzz_1e21_V_per_m2": 1.39, "asymmetry": 0.59, "Vzz_axis": "at 34° to its shortest bond (to Ta)", "isotope": "17O", "quadrupole_coupling_size_MHz": 0.861, "highest_NQR_line_MHz": 0.244}, "O2": {"Vzz_1e21_V_per_m2": 9.26, "asymmetry": 0.99, "isotope": "17O", "quadrupole_coupling_size_MHz": 5.73, "highest_NQR_line_MHz": 1.52}, "O3": {"Vzz_1e21_V_per_m2": 2.23, "asymmetry": 0.67, "Vzz_axis": "at 68° to its shortest bond (to Ta)", "isotope": "17O", "quadrupole_coupling_size_MHz": 1.38, "highest_NQR_line_MHz": 0.386}, "O4": {"Vzz_1e21_V_per_m2": 9.64, "asymmetry": 0.87, "Vzz_axis": "towards a neighbouring H", "isotope": "17O", "quadrupole_coupling_size_MHz": 5.97, "highest_NQR_line_MHz": 1.61}, "O5": {"Vzz_1e21_V_per_m2": 9.08, "asymmetry": 0.94, "Vzz_axis": "towards a neighbouring H", "isotope": "17O", "quadrupole_coupling_size_MHz": 5.62, "highest_NQR_line_MHz": 1.5}, "O6": {"Vzz_1e21_V_per_m2": -1.66, "asymmetry": 0.83, "Vzz_axis": "at 76° to its shortest bond (to Ta)", "isotope": "17O", "quadrupole_coupling_size_MHz": 1.03, "highest_NQR_line_MHz": 0.28}, "O7": {"Vzz_1e21_V_per_m2": 9.82, "asymmetry": 0.87, "Vzz_axis": "towards a neighbouring H", "isotope": "17O", "quadrupole_coupling_size_MHz": 6.08, "highest_NQR_line_MHz": 1.64}, "O8": {"Vzz_1e21_V_per_m2": -2.78, "asymmetry": 0.54, "Vzz_axis": "at 89° to the line to its nearest atom, an H", "isotope": "17O", "quadrupole_coupling_size_MHz": 1.72, "highest_NQR_line_MHz": 0.492}, "O9": {"Vzz_1e21_V_per_m2": -2.88, "asymmetry": 0.3, "Vzz_axis": "at 83° to the line to its nearest atom, an H", "isotope": "17O", "quadrupole_coupling_size_MHz": 1.78, "highest_NQR_line_MHz": 0.525}, "O10": {"Vzz_1e21_V_per_m2": -2.79, "asymmetry": 0.64, "Vzz_axis": "at 84° to its shortest bond (to Ta)", "isotope": "17O", "quadrupole_coupling_size_MHz": 1.73, "highest_NQR_line_MHz": 0.484}, "O11": {"Vzz_1e21_V_per_m2": -3.19, "asymmetry": 0.96, "Vzz_axis": "at 82° to the line to its nearest atom, an H", "isotope": "17O", "quadrupole_coupling_size_MHz": 1.97, "highest_NQR_line_MHz": 0.526}, "O12": {"Vzz_1e21_V_per_m2": -2.81, "asymmetry": 0.31, "Vzz_axis": "at 78° to the line to its nearest atom, an H", "isotope": "17O", "quadrupole_coupling_size_MHz": 1.74, "highest_NQR_line_MHz": 0.513}, "H1": {"Vzz_1e21_V_per_m2": 2.89, "asymmetry": 0.15, "isotope": "2H", "quadrupole_coupling_size_MHz": 0.2, "highest_NQR_line_MHz": 0.157}, "H2": {"Vzz_1e21_V_per_m2": 3.38, "asymmetry": 0.12, "isotope": "2H", "quadrupole_coupling_size_MHz": 0.234, "highest_NQR_line_MHz": 0.182}, "H3": {"Vzz_1e21_V_per_m2": 3.21, "asymmetry": 0.12, "isotope": "2H", "quadrupole_coupling_size_MHz": 0.222, "highest_NQR_line_MHz": 0.173}, "H4": {"Vzz_1e21_V_per_m2": 3.11, "asymmetry": 0.15, "isotope": "2H", "quadrupole_coupling_size_MHz": 0.215, "highest_NQR_line_MHz": 0.169}}}, "structure": {"cell": {"a": 6.598, "b": 6.62, "c": 6.621, "alpha": 109.03, "beta": 109.68, "gamma": 109.68}, "sites": [["Ta", "1a", 0, 0, 0], ["Ta", "1a", 0.0007, 0.4988, 0.4967], ["Ta", "1a", 0.5045, 0.015, 0.5019], ["Ta", "1a", 0.5345, 0.5463, 0.044], ["O", "1a", 0.0496, 0.3099, 0.2592], ["O", "1a", 0.195, 0.3994, 0.746], ["O", "1a", 0.2164, 0.994, 0.3026], ["O", "1a", 0.3466, 0.2198, 0.0443], ["O", "1a", 0.3456, 0.818, 0.6487], ["O", "1a", 0.4521, 0.7212, 0.2564], ["O", "1a", 0.6231, 0.3483, 0.7992], ["O", "1a", 0.6925, 0.8077, 0.992], ["O", "1a", 0.7049, 0.2229, 0.4154], ["O", "1a", 0.8237, 0.601, 0.302], ["O", "1a", 0.837, 0.0552, 0.7462], ["O", "1a", 0.9853, 0.7069, 0.7954], ["H", "1a", 0.0611, 0.2616, 0.7359], ["H", "1a", 0.4712, 0.2037, 0.1609], ["H", "1a", 0.4758, 0.8358, 0.7938], ["H", "1a", 0.7704, 0.4742, 0.8144]], "relaxed_in": "r²SCAN", "starting_structure": "a calculated one from the Alexandria database"}, "ground_state": {"method": "r²SCAN", "program": "dft", "energy_above_hull_meV_per_atom": 20, "magnetic_order": "none"}, "notes_on_the_results": {"notes": ["By Löwdin's projections, O2's p orbital along the axis of Vzz holds 1.54 electrons, and the two across it 1.76 each on average; O4's p orbital along the axis of Vzz holds 1.53 electrons, and the two across it 1.76 each on average; O7's p orbital along the axis of Vzz holds 1.53 electrons, and the two across it 1.77 each on average. These counts move charge from anions to cations, so they compare only between sites with like neighbours, and to about 0.03 electron. In our tests such counts followed large changes of a gradient, but not always those of about 10%.", "Where the asymmetry is near 1, Vzz's sign and axis say little.", "The remaining notes are on the crystal's structure and ground state.", "Learned potentials relaxed some other structures of this formula and put them higher, and DFT didn't calculate them, so one may still be lower."]}, "run_times": {"this_property": ["r²SCAN single point with electric field gradients (20 atoms, 6×6×6 k-mesh): 23 s on 16 vCPUs (Intel Xeon).", "r²SCAN single point (20 atoms, 6×6×6 k-mesh): 17 s on 16 vCPUs (AMD EPYC).", "Together these used 11 vCPU-minutes."]}}